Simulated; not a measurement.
{"formula": "Ti2GaGe3", "space_group": "Amm2", "property": "relaxed structure and formation energy", "method": {"name": "r²SCAN", "program": "dft", "known_error": "On alloys and other crystals with few anions or none in our tests, it missed measured formation enthalpies by 0.05 eV per atom and volumes by 1.5% on average. Its competing phases and elements may have used any of our builds. Put on one zero, their energies agreed within 0.13 meV per atom in nine of ten, but about one magnetic run in fifty ended in another state."}, "notes": ["A learned potential took the relaxation's first steps, and DFT finished it. No distortion of lower symmetry was looked for, except any that an order of spins or orbitals brings, so the crystal may be unstable against one.", "The hull is built from a list of measured and predicted phases of these elements, in the same method. Most of those were relaxed by a learned potential and then loosely by DFT, which in a few left the potential's cell as it was.", "In our tests the cohesive energies of 22 transition metals missed by 0.4 eV per atom on average, and a compound carries its elements' errors in proportion.", "The states at the Fermi level are averaged over about 0.1 eV.", "A label such as Ti1 counts that element's sites, in the structure's order.", "The formation energy is relative to ω-Ti (lower in r²SCAN than its usual form), α-Ga and diamond Ge.", "Our list of phases has no other structure of this formula, so none was compared."], "values": {"formation_energy_eV_per_atom": -0.453, "energy_above_hull_meV_per_atom": 4, "cohesive_energy_eV_per_atom": 4.43, "band_gap_eV": 0.0, "states_at_fermi_level_per_eV_per_atom": 0.31, "unenhanced_sommerfeld_coefficient_mJ_per_K2_per_mol_of_atoms": 0.72, "density_g_per_cm3": 6.69, "volume_Å3_per_atom": 15.87, "magnetic_order": "none", "dimensions_of_bonding": 3, "is_polar": true, "nearest_neighbours_Å": {"Ga–Ge": 2.59, "Ge–Ge": 2.59, "Ti–Ge": 2.64}, "neighbours": {"Ti1": "8 Ge (4 at 2.64, 2 at 2.79 and 2 at 2.97 Å), 2 Ga at 2.81 Å and 2 Ti at 3.40 Å", "Ti2": "8 Ge (4 at 2.64, 2 at 2.81 and 2 at 2.97 Å), 2 Ga at 2.79 Å and 2 Ti at 3.40 Å", "Ga": "8 Ge (4 at 2.59, 2 at 3.19 and 2 at 3.22 Å) and 4 Ti (2 at 2.79 and 2 at 2.81 Å)", "Ge1": "2 Ge at 2.59 Å, 6 Ti (4 at 2.64 and 2 at 2.97 Å) and 2 Ga at 3.19 Å", "Ge2": "2 Ge at 2.59 Å, 6 Ti (4 at 2.64 and 2 at 2.97 Å) and 2 Ga at 3.22 Å [2 more Ge at 3.19 Å]", "Ge3": "4 Ga at 2.59 Å and 4 Ti (2 at 2.79 and 2 at 2.81 Å)"}, "shortest_distances_of_other_pairs_Å": {"Ga–Ga": 3.66}, "lowest_mixture_of_other_formulas": [{"formula": "Ti5Ge4", "space_group": "Pnma", "share_of_atoms": 0.5, "formation_energy_eV_per_atom": -0.737, "structure_is_from": "the Materials Project"}, {"formula": "Ge", "share_of_atoms": 0.278}, {"formula": "TiGa3", "space_group": "I4/mmm", "share_of_atoms": 0.222, "formation_energy_eV_per_atom": -0.397, "structure_is_from": "the Materials Project"}], "energy_above_that_mixture_meV_per_atom": 4}, "structure": {"cell": {"a": 3.671, "b": 3.659, "c": 14.175}, "sites": [["Ti", "2a", 0, 0, 0], ["Ti", "2b", 0.5, 0, 0.2017], ["Ga", "2a", 0, 0, 0.3497], ["Ge", "2a", 0, 0, 0.6653], ["Ge", "2b", 0.5, 0, 0.5364], ["Ge", "2b", 0.5, 0, 0.8521]], "relaxed_in": "r²SCAN", "before_relaxation": {"source": "a calculated one, made by putting other elements into a structure from the Materials Project or the Crystallography Open Database and relaxing it with the learned potential PET-OMat", "space_group": "Amm2", "cell": {"a": 3.724, "b": 3.717, "c": 14.082}, "sites": [["Ti", "2a", 0, 0, 0], ["Ti", "2b", 0.5, 0, 0.2003], ["Ga", "2a", 0, 0, 0.3489], ["Ge", "2a", 0, 0, 0.6648], ["Ge", "2b", 0.5, 0, 0.5343], ["Ge", "2b", 0.5, 0, 0.8512]]}}, "notes_on_the_results": {"notes": ["The relaxed crystal is itself among the listed phases, one built by analogy with a form of Ti₂AlGe₃.", "No lower state came from starting with parallel spins."]}, "run_times": {"relaxation_and_ground_state": ["The learned potential PET-MAD, first guess at the structure, which DFT may not use (6 atoms): 11 s on 4 vCPUs (AMD EPYC).", "r²SCAN single point, 5 runs (6 atoms): from 6 s (100 k-points, spin-polarised) to 29 s (1,080 k-points) on 4 vCPUs, summing to 69 s.", "r²SCAN relaxation, 2 runs (6 atoms): 14 s (400 k-points, 5 steps) and 19 s (1,080 k-points, 3 steps) on 4 vCPUs (AMD EPYC 9R45).", "r²SCAN single point with band energies (6 atoms, 540 k-points, bands at 369 k-points): 26 s on 4 vCPUs (Intel Xeon 6975P-C).", "Together these used 9.3 vCPU-minutes."]}}